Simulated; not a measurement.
{"formula": "Ba2Pt6InGe", "space_group": "C2/m", "property": "Bader charges", "method": {"name": "r²SCAN, with Bader's analysis of the density", "program": "our DFT code", "known_error": "In our tests on over 100 crystals, our DFT code's and VASP's mean charges of an element differed by 0.01 e in the median, and by about 0.3 e at most, in perchlorates, where our DFT code's match a calculation with all the electrons."}, "notes": ["Sites are numbered by element in the order of the structure's list, and are given only where an element's atoms differ by 0.05 e or more.", "A Bader charge is not an oxidation state: in a salt it's usually smaller, and in an alloy it also counts how the atoms share the space.", "Our own script averages the atoms' charges, and gives any maximum of the density on a bond between two like atoms of a non-metal or metalloid to those atoms.", "Electrons between the atoms, as in an electride, count as an atom's unless the density has a maximum there.", "The values leave out spin–orbit coupling."], "structure": {"cell": {"a": 12.449, "b": 5.632, "c": 8.606, "beta": 130.38}, "sites": [["Ba", "4i", 0.2521, 0, 0.8064], ["Pt", "4i", 0.251, 0, 0.3861], ["Pt", "8j", 0.0307, 0.2462, 0.2957], ["In", "2a", 0, 0, 0], ["Ge", "2d", 0, 0.5, 0.5]], "relaxed_in": "r²SCAN", "starting_structure": "a calculated one from the Alexandria database"}, "values": {"mean_charges_e": {"Ba": 1.38, "Pt": -0.66, "In": 0.65, "Ge": 0.54}, "charges_of_unlike_sites_e": {"Pt1": -0.58, "Pt2": -0.7}, "mean_basin_volumes_Å3": {"Ba": 26.1, "Pt": 23.9, "In": 19.3, "Ge": 15.0}}, "ground_state": {"method": "r²SCAN", "program": "our DFT code", "energy_above_hull_meV_per_atom": 44, "magnetic_order": "none"}, "run_times": {"this_property": ["Our DFT code, r²SCAN single point with Bader charges (10 atoms, 384 k-points): 16 s on 16 vCPUs (Intel Xeon)."]}}